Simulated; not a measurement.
{"formula": "Ca5SeS4", "space_group": "C2/m", "property": "point defect", "of": {"defect": "interstitial H"}, "method": {"name": "DD-RSH-CAM supercell at one k-point, with the atoms held where r²SCAN left them after a search in PBEsol, and corrected for its size", "program": "VASP 6.6.1, with our DFT code for the band gap and the permittivities, and pydefect 0.10.1 for the correction", "known_error": "Hydrogen's levels were 0.13 eV from measured ones on average in eight semiconductors, though in wide gaps it came out deep where a shallow state is also seen."}, "notes": ["Charges from +1 to −1 were calculated, in a supercell of 50 atoms whose images lie 10.0 Å apart. There, at one mean-value k-point, away from Γ, VASP relaxed 13 defect structures with PBEsol, and then, with r²SCAN, the best at each charge that the defect held. A relaxation stops, often at its first step in the second functional, once it is predicted to gain under 4 meV more in the first or 8 meV in the second, and that gain is counted. One that runs out of steps may have up to 50 meV left. The size correction (after Kumagai and Oba) uses a static permittivity of 10.9 to 11.0 by axis.", "VASP then ran DD-RSH-CAM on four of the defect's structures and on the perfect cell, with the atoms held. Those are the states that were stable in r²SCAN or might become so, and the hybrid hasn't tested any other charge. The valence-band top is the perfect cell's highest level, moved by r²SCAN's step from its k-point to the true top, and the gap of 4.0 eV is DD-RSH-CAM's by our DFT code. DD-RSH-CAM's share of exact exchange falls from 100% at short range to 21% at long range, which is the inverse of the crystal's electronic permittivity, and is half way between at 0.4 Å.", "Only its likeliest places were calculated, so a lower one may have been missed. Only the nearest neighbours are listed, so longer bonds may be left out.", "The remaining notes are on the crystal's structure and ground state.", "The gap in r²SCAN is typically 20 to 30% too narrow, by our tests."], "values": {"host_band_gap_eV": 3.99, "stable_charges": [1, -1], "transition_levels": [{"charges": "+1/-1", "above_valence_band_eV": 2.51, "below_conduction_band_eV": 1.48}]}, "structure": {"cell": {"a": 13.471, "b": 4.06, "c": 9.952, "beta": 119.5}, "sites": [["Ca", "2a", 0, 0, 0], ["Ca", "4i", 0.2022, 0, 0.805], ["Ca", "4i", 0.3968, 0, 0.6038], ["Se", "2c", 0, 0, 0.5], ["S", "4i", 0.2004, 0, 0.298], ["S", "4i", 0.4006, 0, 0.0993]], "relaxed_in": "r²SCAN", "starting_structure": "a calculated one from the Alexandria database"}, "ground_state": {"method": "r²SCAN", "program": "our DFT code", "energy_above_hull_meV_per_atom": 6, "magnetic_order": "none"}, "notes_on_the_results": {"notes": ["As the Fermi level rises through the gap, the defect's charge goes from +1 to −1. (+1/−1) lies 2.51 eV above the valence-band top and 1.48 eV below the conduction-band bottom. It takes more than one electron at once (negative U), and there the charge 0 lies 0.63 eV higher.", "Counting from the valence-band top, the study from r²SCAN's energies, in HSE06's gap of 3.2 eV, has (+1/−1) at 1.98 eV. That puts (+1/−1) 1.25 eV below HSE06's conduction-band bottom.", "At a charge of +1, it has 1 S at 1.37 Å. At a charge of −1, it has 4 Ca at 2.25 to 2.29 Å and 4 S at 2.69 Å."]}, "run_times": {"this_property": ["Our DFT code, r²SCAN DFPT permittivity and Born charges with their ground state (10 atoms, 48 k-points, further k-points of its own for the field's response): 15 s on 16 vCPUs (AMD EPYC).", "Our DFT code, RPA@r²SCAN dielectric matrix at one q-point with its ground state (10 atoms, 3 k-points, 988 empty bands, 150 eV screening cutoff): 14 s on 16 vCPUs (AMD EPYC).", "Our DFT code, DD-RSH-CAM single point (10 atoms, 54 k-points): 56 s on 16 vCPUs (AMD EPYC).", "Our DFT code, DD-RSH-CAM's screened stand-in single point with band energies (10 atoms, 54 k-points, bands at 2 k-points): 81 s on 16 vCPUs (AMD EPYC).", "Our DFT code, r²SCAN single point (10 atoms, 48 k-points): 5 s on 4 vCPUs (AMD EPYC).", "Our DFT code, HSE06 single point with band energies (10 atoms, 54 k-points, bands at 2 k-points): 95 s on 16 vCPUs (AMD EPYC).", "Our DFT code, r²SCAN single point with band energies (10 atoms, 108 k-points, bands at 4 k-points): 15 s on 4 vCPUs (AMD EPYC).", "Our DFT code, r²SCAN DFPT Γ-point phonons, permittivity and Born charges with their ground state (10 atoms, 48 k-points, further k-points of its own for the field's response): 38 s on 16 vCPUs (AMD EPYC).", "pydefect, finite-size charge corrections, 20 runs: 2 to 3 s each on 4 vCPUs, summing to 44 s.", "Its runs, timed or not, include those on the perfect crystal, and the semilocal search for the defect's structures."]}}